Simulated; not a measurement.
{"material": "amorphous SiO₂/largely crystalline HfO₂ with an oxide layer of 75% Ac and 25% Pb", "family": "dipole layers between amorphous silica and largely crystalline hafnia", "design": {"dopant": "Pb", "codopant": "Ac", "share": 75}, "added_cations_1e14_per_cm2": {"Ac": 5.44, "Pb": 1.81}, "method": "Learned potentials made this structure. NEP89 quenched the two films, and PET-MAD relaxed them, and then, with every mass set to 25 u, melted the middle of the stack at 5000 K, held it at 3200 K for 4.5 ps, cooled it to 1400 K in 9 ps and then to 100 K, and relaxed it. r²SCAN at 500 eV (PAW, Γ point, dipole correction) then relaxed it for up to 12 steps, towards 0.12 eV/Å. Atoms tagged 0 stayed where the potentials put them, and those tagged 2 moved as one body. The undoped stacks' and crystalline oxides' values were calculated beforehand in the DFT code, with the same PAW files. A threshold shift is the vacuum step of a blank, which is the same stack with a layer of HfO₂, less this stack's.", "check_against_measurements": "This method missed its check: for six elements, differences between mean shifts were 0.32 V off, where 0.25 was allowed and predicting no change gives 0.44. That supports a large change's direction, and not its size. The other quantities are unchecked. No measured shift was compared for Ac. No measured shift was compared for Pb.", "limits": "There is no silicon channel, gate metal or fixed charge, and the layer was put at the interface by hand. The potentials have no explicit long-range electrostatics. PET-MAD's energies favour large dipoles more than r²SCAN's do, so it probably exaggerates differences between layers. The slab's free faces can set its gap. The melt's height is fixed by an assumed volume for each oxide, which the added thickness mostly repeats.", "note": "This is one small glass. Its step scatters from glass to glass by 0.6 to 1.2 V, depending on the layer, so only the mean of many is a prediction. A state's shares are as the DFT code divides it among the atoms, and another division would give other shares.", "zero_of_the_shifts": "The blank only adds HfO₂ to HfO₂, which should shift nothing, yet its vacuum step lies 0.26 ± 0.05 V from that of the stack with no layer, for an unknown cause. So the zero of these shifts is unsure by about that much, and those from the blank were mostly more negative than the measured ones.", "threshold_shift_of_all_cells_V": {"mean": -0.815, "standard_error": 0.072, "cells": 127, "mean_from_the_stack_with_no_layer": -0.549}, "r2SCAN": {"vacuum_step_hafnia_less_silica_eV": -0.608, "slab_gap_eV": 2.9, "highest_filled_state_shares": {"O": 0.93, "Si": 0.06, "Hf": 0.0, "Pb": 0.01, "Ac": 0.0}, "lowest_empty_state_shares": {"O": 0.41, "Si": 0.03, "Hf": 0.0, "Pb": 0.55, "Ac": 0.01}, "threshold_shift_V": -0.78, "largest_force_left_eV_per_angstrom": 0.092, "dopants": {"Ac": {"effective_coordination_number": 6.11, "oxygen_bond_angstrom": 2.563, "share_of_its_oxygens_on_Si": 0.31, "share_of_its_oxygens_on_Hf": 0.76}, "Pb": {"effective_coordination_number": 3.03, "oxygen_bond_angstrom": 2.323, "share_of_its_oxygens_on_Si": 0.62, "share_of_its_oxygens_on_Hf": 0.5}}, "Si_O_Si_bridges": 42, "oxygens_on_one_Si": 11, "O_O_bonds": 0}, "structure_from_the_learned_potentials": {"cell_angstrom": [10.5, 10.5, 30.0], "elements": "O O O Si O O Si Si O O O O O O Si O O Si Si O O O Si O O Si Si Si Si O O O Si Si O O O O O O O O O Si O Si O O O O O O Si Si Si O Si O Si O Si O O Si O Si Si O O O O O O O Hf O O O Hf O O O Hf O O O O Hf Hf Hf O Hf Hf Hf O Hf Hf O Hf O Hf Hf O O O Hf Hf O O O O O Hf O O O Hf O O O Hf Hf O Hf O Hf Hf O O O O O O O O O Hf O O O O O O O O Pb Ac O O Ac Ac O O O Ac O O O O Pb Ac O Ac", "tags": "0010101110110011100001100000111101010111100011001100110001111111000011002121222112111212221121211121112122122111121222122221211111122211222212121111111111111111111", "positions_angstrom": [[1.993, 1.491, 8.969], [4.124, 2.274, 7.572], [6.092, 9.847, 15.258], [9.264, 4.665, 6.048], [8.619, 8.784, 10.225], [5.684, 2.677, 5.541], [4.549, 10.102, 9.652], [4.186, 4.342, 12.276], [8.123, 0.705, 10.417], [8.797, 4.752, 7.602], [7.301, 9.146, 12.422], [1.165, 5.708, 9.734], [2.145, 7.383, 8.032], [10.11, 0.345, 8.724], [6.749, 5.329, 10.926], [8.702, 0.266, 14.217], [3.229, 3.757, 9.754], [0.971, 0.713, 7.962], [4.201, 2.12, 5.966], [4.209, 0.537, 5.604], [8.827, 8.846, 6.057], [5.212, 5.043, 11.295], [8.705, 10.268, 9.285], [0.707, 1.694, 6.679], [6.186, 9.282, 6.037], [2.077, 8.446, 6.8], [9.853, 7.606, 6.367], [4.667, 9.713, 6.425], [5.28, 1.614, 11.689], [5.519, 1.914, 15.041], [7.702, 4.724, 12.045], [6.872, 4.843, 9.362], [0.854, 7.152, 8.997], [9.526, 1.721, 13.807], [7.365, 2.613, 7.671], [4.101, 2.692, 12.088], [4.688, 10.034, 8.014], [3.152, 9.849, 10.322], [9.938, 9.281, 12.518], [0.596, 8.19, 10.244], [5.161, 0.468, 12.846], [10.065, 7.369, 7.994], [2.804, 2.816, 5.393], [7.881, 3.848, 8.589], [5.028, 1.112, 10.182], [8.19, 2.197, 11.071], [1.689, 9.894, 7.404], [1.978, 3.761, 7.67], [1.0, 3.26, 10.962], [6.909, 6.946, 10.944], [3.549, 8.567, 6.124], [7.71, 10.076, 8.061], [5.154, 0.403, 14.477], [1.92, 4.48, 10.527], [2.926, 2.761, 8.539], [8.186, 3.61, 5.375], [1.425, 3.113, 6.285], [5.836, 9.173, 10.164], [8.525, 9.289, 13.484], [8.468, 8.109, 14.553], [7.02, 8.515, 10.961], [9.279, 2.091, 12.248], [6.711, 2.35, 11.724], [9.925, 8.1, 11.349], [9.304, 6.249, 5.631], [7.235, 2.443, 6.049], [7.643, 9.903, 6.45], [7.726, 0.898, 5.758], [8.651, 3.133, 9.842], [3.65, 10.467, 15.016], [0.268, 4.088, 5.714], [0.856, 7.983, 5.816], [8.239, 4.96, 24.573], [1.373, 6.065, 18.188], [1.695, 3.208, 24.197], [2.072, 9.83, 17.098], [8.236, 1.461, 24.568], [0.223, 10.209, 22.812], [9.61, 8.458, 23.098], [1.827, 7.999, 20.099], [6.715, 6.648, 18.502], [0.221, 3.21, 22.81], [8.019, 6.78, 20.39], [9.43, 8.478, 20.975], [9.535, 5.126, 20.993], [2.946, 10.216, 22.614], [4.26, 8.561, 21.02], [1.695, 10.209, 24.199], [1.696, 6.707, 24.193], [6.946, 6.708, 24.201], [0.213, 4.914, 15.859], [3.015, 3.396, 20.586], [4.361, 8.46, 23.095], [0.651, 6.315, 20.099], [2.99, 8.46, 24.565], [2.706, 9.823, 20.553], [8.249, 10.093, 20.503], [3.162, 4.167, 16.215], [6.942, 3.208, 24.198], [1.397, 4.379, 20.054], [5.097, 1.616, 19.095], [5.012, 3.744, 15.663], [0.546, 1.459, 24.625], [8.835, 2.825, 14.758], [2.99, 4.958, 24.563], [9.609, 1.459, 23.098], [8.304, 3.171, 20.437], [5.798, 8.462, 24.625], [5.471, 3.207, 22.807], [4.055, 1.546, 20.946], [1.168, 0.332, 19.768], [8.703, 10.296, 18.526], [4.144, 9.843, 17.021], [2.948, 6.71, 22.609], [8.597, 6.214, 16.62], [5.474, 6.71, 22.811], [4.357, 1.458, 23.098], [0.548, 4.961, 24.623], [3.887, 10.366, 18.992], [8.197, 10.209, 22.614], [6.944, 10.209, 24.197], [9.607, 4.959, 23.098], [8.24, 8.459, 24.571], [7.38, 4.907, 17.784], [0.548, 8.456, 24.624], [0.288, 10.273, 18.11], [0.064, 6.769, 16.854], [4.21, 4.874, 20.879], [9.508, 6.76, 18.99], [6.897, 1.72, 20.018], [6.011, 3.255, 17.627], [8.196, 6.709, 22.615], [0.224, 6.708, 22.803], [5.797, 4.958, 24.622], [10.493, 1.354, 17.038], [5.814, 0.462, 17.588], [4.36, 4.958, 23.093], [5.795, 1.458, 24.624], [2.942, 3.204, 22.61], [2.988, 1.46, 24.573], [6.987, 8.553, 20.194], [8.193, 3.212, 22.613], [9.305, 1.446, 20.968], [5.476, 10.21, 22.805], [3.463, 2.8, 18.715], [1.815, 1.221, 11.47], [7.923, 1.637, 16.764], [4.743, 8.065, 17.294], [6.626, 4.906, 15.794], [7.393, 8.407, 16.909], [4.379, 6.911, 19.473], [9.62, 6.76, 12.083], [2.741, 5.016, 11.873], [4.537, 4.562, 13.835], [1.233, 9.701, 14.874], [1.276, 7.346, 15.301], [7.161, 4.837, 20.025], [8.774, 3.463, 18.371], [0.576, 1.395, 14.021], [1.996, 5.353, 14.487], [8.605, 5.424, 14.054], [10.074, 8.772, 16.848], [1.237, 3.486, 17.548]]}, "structure_after_r2SCAN": {"cell_angstrom": [10.5, 10.5, 30.0], "elements": "O O O Si O O Si Si O O O O O O Si O O Si Si O O O Si O O Si Si Si Si O O O Si Si O O O O O O O O O Si O Si O O O O O O Si Si Si O Si O Si O Si O O Si O Si Si O O O O O O O Hf O O O Hf O O O Hf O O O O Hf Hf Hf O Hf Hf Hf O Hf Hf O Hf O Hf Hf O O O Hf Hf O O O O O Hf O O O Hf O O O Hf Hf O Hf O Hf Hf O O O O O O O O O Hf O O O O O O O O Pb Ac O O Ac Ac O O O Ac O O O O Pb Ac O Ac", "tags": "0010101110110011100001100000111101010111100011001100110001111111000011002121222112111212221121211121112122122111121222122221211111122211222212121111111111111111111", "positions_angstrom": [[1.993, 1.491, 8.969], [4.124, 2.274, 7.572], [6.316, 10.339, 15.172], [9.264, 4.665, 6.048], [8.636, 8.845, 10.214], [5.684, 2.677, 5.541], [4.484, 10.037, 9.658], [4.16, 4.528, 12.227], [8.12, 0.761, 10.389], [8.797, 4.752, 7.602], [7.345, 9.232, 12.417], [1.105, 5.703, 9.686], [2.145, 7.383, 8.032], [10.11, 0.345, 8.724], [6.713, 5.42, 10.862], [8.878, 0.428, 14.139], [3.164, 3.761, 9.767], [0.971, 0.713, 7.962], [4.201, 2.12, 5.966], [4.209, 0.537, 5.604], [8.827, 8.846, 6.057], [5.154, 5.187, 11.184], [8.698, 10.305, 9.279], [0.707, 1.694, 6.679], [6.186, 9.282, 6.037], [2.077, 8.446, 6.8], [9.853, 7.606, 6.367], [4.667, 9.713, 6.425], [5.159, 1.746, 11.609], [5.474, 2.312, 14.951], [7.648, 4.807, 11.981], [6.858, 4.857, 9.32], [0.854, 7.152, 8.997], [9.498, 1.957, 13.745], [7.365, 2.613, 7.671], [4.068, 2.875, 12.1], [4.688, 10.034, 8.014], [3.178, 9.48, 10.267], [9.981, 9.415, 12.429], [0.61, 8.206, 10.22], [5.194, 0.682, 12.832], [10.065, 7.369, 7.994], [2.804, 2.816, 5.393], [7.881, 3.848, 8.589], [4.68, 1.133, 10.202], [8.121, 2.272, 10.993], [1.689, 9.894, 7.404], [1.978, 3.761, 7.67], [0.898, 3.403, 11.02], [6.878, 7.045, 10.859], [3.549, 8.567, 6.124], [7.71, 10.076, 8.061], [5.199, 0.756, 14.464], [1.886, 4.545, 10.515], [2.926, 2.761, 8.539], [8.186, 3.61, 5.375], [1.425, 3.113, 6.285], [5.93, 9.377, 10.167], [8.6, 9.453, 13.434], [8.578, 8.308, 14.537], [7.039, 8.607, 10.955], [9.161, 2.213, 12.193], [6.584, 2.472, 11.433], [9.939, 8.187, 11.314], [9.304, 6.249, 5.631], [7.235, 2.443, 6.049], [7.643, 9.903, 6.45], [7.726, 0.898, 5.758], [8.707, 3.171, 9.797], [3.708, 10.804, 15.019], [0.268, 4.088, 5.714], [0.856, 7.983, 5.816], [8.003, 5.534, 24.504], [1.199, 6.492, 18.078], [1.459, 3.781, 24.128], [1.93, 10.309, 17.088], [8.001, 2.035, 24.5], [-0.013, 10.783, 22.743], [9.374, 9.032, 23.03], [1.59, 8.577, 19.971], [6.632, 7.099, 18.443], [-0.015, 3.784, 22.741], [7.895, 7.288, 20.301], [9.175, 9.064, 20.924], [9.376, 5.739, 20.923], [2.71, 10.789, 22.545], [4.028, 9.175, 20.996], [1.459, 10.782, 24.13], [1.46, 7.281, 24.124], [6.71, 7.282, 24.132], [0.12, 5.349, 15.649], [2.805, 3.927, 20.51], [4.126, 9.034, 23.027], [0.508, 6.808, 19.962], [2.754, 9.034, 24.496], [2.457, 10.368, 20.497], [7.95, 10.615, 20.434], [3.027, 4.537, 16.073], [6.706, 3.782, 24.129], [1.157, 4.815, 19.95], [4.887, 2.128, 19.024], [4.897, 4.103, 15.617], [0.311, 2.033, 24.556], [8.763, 3.034, 14.676], [2.754, 5.532, 24.495], [9.373, 2.032, 23.029], [8.107, 3.642, 20.35], [5.562, 9.036, 24.557], [5.235, 3.781, 22.739], [3.878, 2.117, 20.896], [1.03, 0.982, 19.635], [8.53, 10.718, 18.473], [3.96, 10.293, 17.054], [2.712, 7.284, 22.541], [8.505, 6.523, 16.613], [5.238, 7.284, 22.742], [4.121, 2.032, 23.029], [0.312, 5.535, 24.554], [3.707, 10.882, 18.991], [7.961, 10.783, 22.546], [6.709, 10.782, 24.129], [9.371, 5.533, 23.029], [8.004, 9.032, 24.502], [7.223, 5.335, 17.72], [0.313, 9.03, 24.555], [0.117, 10.701, 18.078], [-0.045, 7.18, 16.713], [3.964, 5.429, 20.822], [9.379, 7.361, 18.923], [6.722, 2.162, 19.939], [5.816, 3.688, 17.591], [7.96, 7.282, 22.546], [-0.012, 7.282, 22.735], [5.561, 5.532, 24.554], [10.324, 1.711, 16.917], [5.576, 0.971, 17.506], [4.124, 5.532, 23.025], [5.56, 2.032, 24.555], [2.707, 3.778, 22.542], [2.752, 2.034, 24.505], [6.738, 9.03, 20.119], [7.957, 3.786, 22.545], [9.111, 1.968, 20.915], [5.24, 10.784, 22.736], [3.272, 3.316, 18.644], [1.68, 1.512, 11.64], [7.733, 2.006, 16.715], [4.665, 8.551, 17.268], [6.483, 5.299, 15.743], [7.344, 8.812, 16.857], [4.388, 7.496, 19.51], [9.587, 6.874, 12.066], [2.695, 5.142, 11.814], [4.516, 4.856, 13.752], [1.141, 10.056, 14.864], [1.312, 7.764, 15.306], [6.999, 5.322, 19.997], [8.605, 3.901, 18.322], [0.601, 1.8, 13.831], [1.979, 5.813, 14.397], [8.508, 5.628, 14.041], [9.998, 9.178, 16.776], [1.068, 3.874, 17.454]]}, "run_times": ["melt and quench of 2 cells with the learned potential PET-MAD, 64 runs (163 atoms): 2,033 to 6,212 s each on 4 vCPUs (AMD EPYC, Intel Xeon).", "r²SCAN relaxation, 128 runs (163 atoms): 341 to 1,994 s each on 16 vCPUs (AMD EPYC, Intel Xeon).", "HSE06 single point, 4 runs (163 atoms): 802 to 1,280 s each on 16 vCPUs (AMD EPYC, Intel Xeon)."]}